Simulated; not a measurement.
{"formula": "Rb2Zn3(P2O7)2", "space_group": "P2_1", "property": "relaxed structure and formation energy", "method": {"name": "r²SCAN", "program": "dft", "known_error": "On oxides and halides in our tests, it missed measured formation enthalpies by 0.07 eV per atom and volumes by 1% on average. Its competing phases and elements may have used any of our builds. Put on one zero, their energies agreed within 0.13 meV per atom in nine of ten, but about one magnetic run in fifty ended in another state."}, "notes": ["A learned potential took the relaxation's first steps, and DFT finished it. No distortion of lower symmetry was looked for, except any that an order of spins or orbitals brings, so the crystal may be unstable against one.", "The hull is built from a list of measured and predicted phases of these elements, in the same method. Most of those were relaxed by a learned potential and then loosely by DFT, which in a few left the potential's cell as it was.", "A label such as Rb1 counts that element's sites, in the structure's order.", "The formation energy is relative to bcc Rb, hcp Zn, black P (measured enthalpies usually start from red P or else from white P, which lies higher) and O₂ molecules.", "Our list of phases has no other structure of this formula, so none was compared.", "The gap in r²SCAN is typically 20 to 30% too narrow, by our tests."], "values": {"formation_energy_eV_per_atom": -2.299, "energy_above_hull_meV_per_atom": 0, "cohesive_energy_eV_per_atom": 4.87, "band_gap_eV": 4.94, "gap_is_direct": false, "least_direct_gap_eV": 4.97, "density_g_per_cm3": 3.44, "volume_Å3_per_atom": 14.99, "magnetic_order": "none", "dimensions_of_bonding": 3, "is_polar": true, "nearest_neighbours_Å": {"P–O": 1.51, "Zn–O": 1.92, "Rb–O": 2.87}, "neighbours": {"Rb1": "9 O at 2.96 to 3.35 Å", "Rb2": "9 O at 2.87 to 3.43 Å [3 more O at 3.79 to 3.87 Å]", "Zn1, Zn2 and Zn3": "4 O at 1.92 to 1.96 Å [ZnO₄, with angles of 96 to 128°]", "P1, P2, P3 and P4": "4 O at 1.51 to 1.62 Å", "O1, O6, O7 and O14": "1 P at 1.52 Å, 1 Zn at 1.94 to 1.96 Å (P–O–Zn 118 to 137°) and 2 Rb at 3.03 to 3.35 Å", "O2, O3, O9, O10, O11, O12 and O13": "1 P at 1.51 to 1.53 Å, 1 Zn at 1.93 to 1.96 Å (P–O–Zn 123 to 146°) and 1 Rb at 2.87 to 3.06 Å", "O4": "1 P at 1.51 Å, 1 Zn at 1.92 Å (P–O–Zn 139°) and 1 Rb at 3.43 Å", "O5 and O8": "2 P at 1.61 to 1.62 Å (131 to 135° apart) and 1 Rb at 3.06 to 3.28 Å"}, "shortest_distances_of_other_pairs_Å": {"Rb–Zn": 3.5, "Rb–P": 3.65}, "lowest_mixture_of_other_formulas": [{"formula": "RbZn2P3O10", "space_group": "C2/c", "share_of_atoms": 0.696, "formation_energy_eV_per_atom": -2.283, "structure_is_by_analogy": true}, {"formula": "RbZnPO4", "space_group": "P2_1", "share_of_atoms": 0.304, "formation_energy_eV_per_atom": -2.313, "structure_is_from": "the Materials Project"}], "energy_above_that_mixture_meV_per_atom": -7}, "measured": ["Measured at an unlisted temperature: a = 7.196 Å, b = 7.224 Å, c = 13.220 Å and β = 92.08° (Zeitschrift für Kristallographie 171, 113, 1985; COD 1008291). The relaxed volume is 0.4% larger. In the measured cell, the relaxed fractional coordinates put every atom within 0.05 Å of its measured place.", "Measured: volume 14.93 Å³/atom (diffraction)."], "structure": {"cell": {"a": 7.206, "b": 7.232, "c": 13.242, "beta": 92.36}, "sites": [["Rb", "2a", 0.0531, 0, 0.082], ["Rb", "2a", 0.3886, 0.2571, 0.5919], ["Zn", "2a", 0.208, 0.6339, 0.2369], ["Zn", "2a", 0.2087, 0.7519, 0.5976], ["Zn", "2a", 0.4522, 0.6637, 0.8862], ["P", "2a", 0.1121, 0.9773, 0.3922], ["P", "2a", 0.1656, 0.9653, 0.8087], ["P", "2a", 0.3644, 0.2674, 0.3161], ["P", "2a", 0.4344, 0.2396, 0.8882], ["O", "2a", 0.0045, 0.0699, 0.8528], ["O", "2a", 0.0859, 0.5159, 0.5774], ["O", "2a", 0.1217, 0.864, 0.2969], ["O", "2a", 0.1255, 0.9192, 0.6985], ["O", "2a", 0.1867, 0.183, 0.3693], ["O", "2a", 0.2229, 0.8037, 0.8765], ["O", "2a", 0.2375, 0.9039, 0.4783], ["O", "2a", 0.3423, 0.101, 0.8045], ["O", "2a", 0.3382, 0.4231, 0.8671], ["O", "2a", 0.3441, 0.4755, 0.3315], ["O", "2a", 0.3502, 0.2128, 0.2055], ["O", "2a", 0.3609, 0.7415, 0.1333], ["O", "2a", 0.3928, 0.1606, 0.991], ["O", "2a", 0.469, 0.6854, 0.6257]], "relaxed_in": "r²SCAN", "before_relaxation": {"source": "a measured one from the Crystallography Open Database", "space_group": "P2_1", "cell": {"a": 7.196, "b": 7.224, "c": 13.22, "beta": 92.08}, "sites": [["Rb", "2a", 0.0532, 0, 0.0831], ["Rb", "2a", 0.389, 0.2581, 0.5941], ["Zn", "2a", 0.208, 0.6308, 0.2367], ["Zn", "2a", 0.209, 0.7508, 0.5978], ["Zn", "2a", 0.4518, 0.661, 0.8874], ["P", "2a", 0.1117, 0.9755, 0.3925], ["P", "2a", 0.1647, 0.9623, 0.8103], ["P", "2a", 0.365, 0.2666, 0.3166], ["P", "2a", 0.4328, 0.2379, 0.8882], ["O", "2a", 0.005, 0.0668, 0.8541], ["O", "2a", 0.087, 0.5148, 0.5801], ["O", "2a", 0.123, 0.8588, 0.2992], ["O", "2a", 0.126, 0.9138, 0.7009], ["O", "2a", 0.184, 0.1788, 0.3696], ["O", "2a", 0.225, 0.8048, 0.8776], ["O", "2a", 0.233, 0.9038, 0.4787], ["O", "2a", 0.337, 0.0998, 0.805], ["O", "2a", 0.338, 0.4198, 0.8661], ["O", "2a", 0.342, 0.4728, 0.3321], ["O", "2a", 0.353, 0.2108, 0.2053], ["O", "2a", 0.364, 0.7428, 0.1344], ["O", "2a", 0.391, 0.1608, 0.9909], ["O", "2a", 0.471, 0.6828, 0.6259]]}}, "notes_on_the_results": {"notes": ["Through its 4 O, each Zn shares corners with 4 P. Through its 4 O, each P shares corners with 3 Zn and 1 P (P–O–P 131 to 135°). That count leaves out Rb.", "The relaxed crystal is itself among the listed phases, one from the Materials Project, and the Materials Project or the COD lists a sample in its space group.", "No moments survive from a start with parallel spins.", "The band gap is indirect, from the zone-boundary point k = (0.5, 0, −0.5) to Γ. The least direct gap lies at Γ. Here k is in the reciprocal axes of the conventional cell."]}, "run_times": {"relaxation_and_ground_state": ["The learned potential PET-MAD, first guess at the structure, which DFT may not use (46 atoms): 20 s on 4 vCPUs (Intel Xeon).", "r²SCAN single point, 2 runs (46 atoms): 27 s (18 k-points, spin-polarised) and 32 s (60 k-points) on 16 vCPUs (AMD EPYC).", "r²SCAN relaxation (46 atoms, 18 k-points, 6 steps): 27 s on 16 vCPUs (AMD EPYC).", "r²SCAN single point with band energies, 2 runs (46 atoms, 18 k-points): 29 s (bands at 20 k-points) and 56 s (bands at 67 k-points) on 16 vCPUs (AMD EPYC).", "Together these used 47 vCPU-minutes."]}}